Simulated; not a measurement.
{"formula": "Cu2TeS3", "space_group": "Cc", "property": "surface energy and band edges", "of": {"face": "(0 2 1)", "terminations": ["S, with Cu at 0.18 Å and S at 0.79 Å beneath it as cut", "Cu, with S at 0.54 Å beneath it as cut"]}, "method": {"name": "r²SCAN on a slab, with HSE06 for the band edges that are marked so", "program": "dft", "known_error": "We haven't tested such a face's values against measurement."}, "notes": ["The surface stress is rough: in our test on one face of a metal, it went from 0.8 to 1.9 N/m with the mesh and the thickness.", "The cut breaks 7.1 Cu–S (2.30 to 2.36 Å) and 1.8 Te–S (2.39 Å) bonds per nm², for the two new faces together.", "The slab's two sides differ, so its energy and stress are their means, and any pair of numbers is in the order of the terminations.", "The slab is bare and stoichiometric. A learned potential (PET-OMat) chose its cut and starting positions, from which r²SCAN relaxed it, with its middle held. A reconstruction may have been missed.", "The values leave out spin–orbit coupling.", "The remaining notes are on the crystal's structure and ground state.", "r²SCAN puts Cu's and Ag's filled d levels too high, so such a compound's gap is typically 0.6 to 1.1 eV too narrow, and can close."], "caution": "Some of these results are doubtful; see the notes after them.", "values": {"mean_surface_energy_J_per_m2": 0.21, "ionisation_energy_eV": null, "electron_affinity_eV": null, "mean_tensile_surface_stress_averaged_over_directions_N_per_m": 0.4, "outer_atoms_move_out_from_slab_middle_A": [{"S": -0.19}, {"Cu": -1.04}]}, "structure": {"cell": {"a": 6.412, "b": 10.98, "c": 7.232, "beta": 108.11}, "sites": [["Cu", "4a", 0, 0.0588, 0], ["Cu", "4a", 0.0409, 0.2603, 0.5118], ["Te", "4a", 0.0145, 0.3691, 0.975], ["S", "4a", 0.3651, 0.058, 0.04], ["S", "4a", 0.4012, 0.3977, 0.1589], ["S", "4a", 0.4087, 0.281, 0.6783]], "relaxed_in": "r²SCAN", "starting_structure": "a calculated one from the Alexandria database", "slab": {"atoms": 60, "thickness_A": 21.4, "surface_cell": {"a": 6.41, "b": 8.85, "gamma": 83.8}}}, "ground_state": {"method": "r²SCAN", "program": "dft", "energy_above_hull_meV_per_atom": 57, "magnetic_order": "none"}, "notes_on_the_results": {"notes": ["Once relaxed, the slab seems to have an electric field inside, which tilts its levels from one face to the other. So its levels are unreliable, and aren't given as values.", "Relaxing forms new S–S bonds of 2.08 Å.", "It moves Cu atoms by up to 1.6 Å, so the values are of a face that has rearranged, and may no longer end as it was cut.", "The slab has next to no gap, because its faces have states of their own or charge passes between them. Moments or a larger reconstruction could open a gap and lower the energy.", "Another cut of this face gives 0.27 J/m², as the mean of its two sides."]}, "run_times": {"this_property": ["The learned potential PET-OMat, first guess at the structure, which DFT may not use (12 atoms): 9 s on 4 vCPUs (AMD EPYC).", "The learned potential PET-OMat, screening and relaxations of candidate slabs, 4 runs (at most 128 atoms): from 57 s (1 face) to 5.8 min (14 faces) on 16 vCPUs, summing to 9.6 min.", "r²SCAN single point, 29 runs: from 11 s (36 atoms, 6 k-points, cell with vacuum) to 8.5 min (120 atoms, 36 k-points, cell with vacuum) on 16 vCPUs (AMD EPYC), summing to 53 min.", "r²SCAN single point, 5 runs: from 22 s (12 atoms, 5×5×5 k-mesh) to 48 s (12 atoms, 160 k-points) on 4 vCPUs (AMD EPYC), summing to 2.7 min.", "r²SCAN relaxation in a fixed cell, 10 runs (cell with vacuum): from 28 s (24 atoms, 16 k-points, 7 steps) to 11 min (120 atoms, 18 k-points, 7 steps) on 16 vCPUs, summing to 29 min.", "r²SCAN single point with band energies, 3 runs (cell with vacuum): from 44 s (36 atoms, 20 k-points, bands at 20 k-points) to 12 min (120 atoms, 36 k-points, bands at 17 k-points) on 16 vCPUs (AMD EPYC), summing to 15 min.", "r²SCAN single point with band energies, 2 runs (12 atoms, bands at 1 k-point): 15 s (63 k-points) and 20 s (100 k-points) on 4 vCPUs (AMD EPYC).", "HSE06 single point with band energies (12 atoms, 63 k-points, bands at 5 k-points): 31 s on 16 vCPUs (AMD EPYC).", "HSE06 single point, 4 runs (cell with vacuum): from 57 s (24 atoms, 9 k-points) to 19 min (72 atoms, 8 k-points) on 16 vCPUs (AMD EPYC), summing to 23 min.", "Together these used 35 vCPU-hours.", "These runs were for 7 cuts of its faces together."]}}